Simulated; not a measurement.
{"formula": "Ag5RhBr12", "space_group": "C2/m", "property": "orbital make-up of the electronic states", "method": {"name": "r²SCAN+rVV10, with Löwdin's projections of the states", "program": "our DFT code", "known_error": "In our tests on 61 crystals, our DFT code and VASP agreed within 0.05 eV on a centre and 1 point on a share nine times in ten, but another choice of orbitals often changes a share by 10 to 60% of itself, and typically moves a centre by 0.1 eV, or by 0.3 for an early metal's d and 0.7 for a metal's p."}, "notes": ["Our DFT code projects the states on free atoms' orbitals, made orthogonal by Löwdin's method, and our own script averages over energy, so counts and shares are approximate.", "A shell's centre is the mean energy of the middle 80% of its filled states, over all its element's atoms, and its marks are the means around their 10% and 90% points. Its count includes its share of the bonds, so a formally empty shell has one too.", "Energies are from the Fermi level, and states are counted down to −12 eV, or −17 for Br 4p. A shell may have gaps between its marks, so its centre is a mean and needn't be a level. Weight in a distant band can pull a mark far out, and the centre too.", "Densities of states are of both spins, and are converged to about 5%, except beside narrow peaks and in dips. Those at the Fermi level are averaged over about 0.1 eV, so beside a steep edge they take in its tail.", "The rest of the states lies in shells that aren't named, such as most elements' outer s, or in no orbital, as between the atoms. Most metals' empty p shells aren't projected on, so their neighbours' counts and shares take in part of that weight.", "These states are calculated without spin–orbit coupling, which would split Br 4p.", "The remaining notes are on the crystal's structure and ground state.", "Without a U, r²SCAN+rVV10 can turn an insulating oxide or halide with moments into a metal.", "r²SCAN+rVV10 can give a metal moments that are too large, or that the real one lacks, and can choose the wrong order."], "caution": "The crystal's structure or ground state is in some doubt; see the notes after the results.", "values": {"filled_shells": {"Ag 4d": {"electrons_per_atom": 9.7, "centre_eV": -3.11, "lower_mark_eV": -4.3, "upper_mark_eV": -1.3}, "Rh 4d": {"electrons_per_atom": 7.8, "centre_eV": -2.53, "lower_mark_eV": -4.6, "upper_mark_eV": -0.6}, "Br 4p": {"electrons_per_atom": 5.3, "centre_eV": -2.53, "lower_mark_eV": -4.5, "upper_mark_eV": -0.4}}, "states_at_the_fermi_level_per_eV_per_atom": 0.71, "mean_states_per_eV_per_atom_in_ranges_from_the_fermi_level": {"−1.5 to 0 eV": 0.98, "−0.3 to 0 eV": 1.23, "0 to 0.3 eV": 0.53, "0 to 1.5 eV": 0.15}, "shares_at_the_fermi_level_percent": {"Br 4p": 69, "Ag 4d": 25, "Rh 4d": 4, "the rest": 1}, "states_at_the_fermi_level_per_eV_per_atom_of_its_element": {"Ag 4d": 0.65, "Rh 4d": 0.56, "Br 4p": 0.74}}, "structure": {"cell": {"a": 6.675, "b": 11.935, "c": 12.072, "beta": 99.8}, "sites": [["Ag", "2a", 0, 0, 0], ["Ag", "4g", 0, 0.3306, 0], ["Ag", "4h", 0, 0.1647, 0.5], ["Rh", "2d", 0, 0.5, 0.5], ["Br", "4i", 0.1633, 0, 0.3735], ["Br", "4i", 0.2706, 0, 0.8708], ["Br", "8j", 0.1191, 0.3527, 0.3807], ["Br", "8j", 0.2284, 0.1684, 0.132]], "relaxed_in": "r²SCAN+rVV10", "starting_structure": "a calculated one from the Alexandria database"}, "ground_state": {"method": "r²SCAN+rVV10", "program": "our DFT code", "energy_above_hull_meV_per_atom": 35, "magnetic_order": "ferromagnetic", "kind_of_order_is_decided_in_this_method": false}, "notes_on_the_results": {"notes": ["Within 1.5 eV of the Fermi level the density of states, per eV and atom and averaged over about 0.1 eV, is highest (1.35) at −0.25 eV. Unaveraged, it is under 0.002, as in a gap or a very light band, from about +0.58 to +1.58 eV.", "The remaining notes are on the crystal's structure and ground state.", "The magnetic order is undecided, since the lowest states are too close to rank with confidence."]}, "run_times": {"this_property": ["Our DFT code, r²SCAN+rVV10 single point with density of states (18 atoms, 108 k-points, 864-point k-mesh for the density of states, spin-polarised): 4.0 min on 16 vCPUs (Intel Xeon)."]}}